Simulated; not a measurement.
{"formula": "Ag3In(AsO4)2", "space_group": "C2/m", "property": "orbital make-up of the electronic states", "method": {"name": "r²SCAN, with Löwdin's projections of the states", "program": "our DFT code", "known_error": "In our tests on 61 crystals, our DFT code and VASP agreed within 0.05 eV on a centre and 1 point on a share nine times in ten, but another choice of orbitals often changes a share by 10 to 60% of itself, and typically moves a centre by 0.1 eV, or by 0.3 for an early metal's d and 0.7 for a metal's p."}, "notes": ["Our DFT code projects the states on free atoms' orbitals, made orthogonal by Löwdin's method, and our own script averages over energy, so counts and shares are approximate.", "A shell's centre is the mean energy of the middle 80% of its filled states, over all its element's atoms, and its marks are the means around their 10% and 90% points. Its count includes its share of the bonds, so a formally empty shell has one too.", "What a shell has below the lowest energy that is counted, as in the 2s bands of N, O and F, is left out, so its count can be short.", "Energies are from the valence-band top, and states are counted down to −12 eV, or −17 for In 5s and As 4s. A shell may have gaps between its marks, so its centre is a mean and needn't be a level. Weight in a distant band can pull a mark far out, and the centre too.", "The shares of the highest filled and the lowest empty state are means over any states that are degenerate with them. Those within 0.3 eV can differ, since a flatter band nearby can outweigh that state.", "These states are calculated without spin–orbit coupling, which would split In 5p.", "The remaining notes are on the crystal's structure and ground state.", "r²SCAN puts Cu's and Ag's filled d levels too high, so such a compound's gap is typically 0.8 to 1.5 eV too narrow, and can close."], "caution": "Some of these results are doubtful; see the notes after them.", "structure": {"cell": {"a": 9.048, "b": 5.743, "c": 7.259, "beta": 92.7}, "sites": [["Ag", "2a", 0, 0, 0], ["Ag", "4i", 0.3215, 0, 0.8123], ["In", "2c", 0, 0, 0.5], ["As", "4i", 0.3443, 0, 0.2963], ["O", "4i", 0.2388, 0, 0.4816], ["O", "4i", 0.2386, 0, 0.1002], ["O", "8j", 0.0391, 0.2657, 0.7072]], "relaxed_in": "r²SCAN", "starting_structure": "a calculated one, made by putting other elements into a structure from the Materials Project or the Crystallography Open Database and relaxing it with the learned potential PET-OMat"}, "values": {"filled_shells": {"Ag 4d": {"electrons_per_atom": 9.9, "centre_eV": -1.68, "lower_mark_eV": -3.4, "upper_mark_eV": -0.7}, "In 5s": {"electrons_per_atom": 0.5, "centre_eV": -6.82, "lower_mark_eV": -9.8, "upper_mark_eV": -3.9}, "In 5p": {"electrons_per_atom": 0.7, "centre_eV": -5.23, "lower_mark_eV": -8.4, "upper_mark_eV": -2.7}, "As 4s": {"electrons_per_atom": 0.5, "centre_eV": -9.54, "lower_mark_eV": -10.4, "upper_mark_eV": -7.9}, "As 4p": {"electrons_per_atom": 1.2, "centre_eV": -5.86, "lower_mark_eV": -6.8, "upper_mark_eV": -3.3}, "O 2p": {"electrons_per_atom": 5.0, "centre_eV": -3.67, "lower_mark_eV": -6.9, "upper_mark_eV": -1.2}}, "shares_within_0.3_eV_of_the_valence_band_top_percent": {"Ag 4d": 62, "O 2p": 31, "As 4p": 1, "the rest": 5}, "shares_within_0.3_eV_of_the_conduction_band_bottom_percent": {"In 5s": 11, "As 4s": 9, "O 2p": 8, "Ag 4d": 5, "the rest": 66}, "shares_of_the_highest_filled_state_percent": {"Ag 4d": 59, "O 2p": 36, "the rest": 4}, "shares_of_the_lowest_empty_state_percent": {"In 5s": 11, "As 4s": 9, "Ag 4d": 6, "O 2p": 4, "the rest": 69}}, "ground_state": {"method": "r²SCAN", "program": "our DFT code", "energy_above_hull_meV_per_atom": 10, "magnetic_order": "none"}, "notes_on_the_results": {"notes": ["The rest of the states lies in shells that aren't named, such as most elements' outer s, or in no orbital, as between the atoms. At the conduction-band bottom it is so large that the named shells are a poor description. Most metals' empty p shells aren't projected on, so their neighbours' counts and shares take in part of that weight."]}, "run_times": {"this_property": ["Our DFT code, r²SCAN single point with density of states (14 atoms, 144 k-points, 1,152-point k-mesh for the density of states): 31 s on 16 vCPUs (AMD EPYC)."]}}